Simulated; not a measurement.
{"material": "amorphous SiO₂/largely crystalline HfO₂ with an oxide layer of 50% C and 50% Y", "family": "dipole layers between amorphous silica and largely crystalline hafnia", "design": {"dopant": "Y", "codopant": "C", "share": 50}, "added_cations_1e14_per_cm2": {"C": 3.63, "Y": 3.63}, "method": "Learned potentials made this structure. NEP89 quenched the two films, and PET-MAD relaxed them, and then, with every mass set to 25 u, melted the middle of the stack at 5000 K, held it at 3200 K for 4.5 ps, cooled it to 1400 K in 9 ps and then to 100 K, and relaxed it. r²SCAN at 500 eV (PAW, Γ point, dipole correction) then relaxed it for up to 12 steps, towards 0.12 eV/Å. Atoms tagged 0 stayed where the potentials put them, and those tagged 2 moved as one body. The undoped stacks' and crystalline oxides' values were calculated beforehand in the DFT code, with the same PAW files. A threshold shift is the vacuum step of a blank, which is the same stack with a layer of HfO₂, less this stack's. In trials with C alone, no chain of bonds joined the silica to the hafnia in 12 of 16 cells. The shift of such a cell is that of two separate faces with the oxide between them, and not of a bonded gate stack. About half of the carbon was free CO₂.", "check_against_measurements": "This method missed its check: for six elements, differences between mean shifts were 0.32 V off, where 0.25 was allowed and predicting no change gives 0.44. That supports a large change's direction, and not its size. The other quantities are unchecked. No measured shift was compared for C. Measured with Y alone, in other stacks: −0.14 V for 0.1 nm of its oxide, and −0.22 V for 0.7 nm (Zheng et al., IEEE Transactions on Electron Devices, 2022).", "limits": "There is no silicon channel, gate metal or fixed charge, and the layer was put at the interface by hand. The potentials have no explicit long-range electrostatics. PET-MAD's energies favour large dipoles more than r²SCAN's do, so it probably exaggerates differences between layers. The slab's free faces can set its gap. The melt's height is fixed by an assumed volume for each oxide, which the added thickness mostly repeats.", "note": "This is one small glass. Its step scatters from glass to glass by 0.6 to 1.2 V, depending on the layer, so only the mean of many is a prediction. A state's shares are as the DFT code divides it among the atoms, and another division would give other shares.", "zero_of_the_shifts": "The blank only adds HfO₂ to HfO₂, which should shift nothing, yet its vacuum step lies 0.26 ± 0.05 V from that of the stack with no layer, for an unknown cause. So the zero of these shifts is unsure by about that much, and those from the blank were mostly more negative than the measured ones.", "threshold_shift_of_all_cells_V": {"mean": -0.481, "standard_error": 0.088, "cells": 124, "mean_from_the_stack_with_no_layer": -0.215}, "r2SCAN": {"vacuum_step_hafnia_less_silica_eV": -2.014, "slab_gap_eV": 3.873, "highest_filled_state_shares": {"O": 0.94, "Si": 0.0, "Hf": 0.04, "C": 0.02, "Y": 0.01}, "lowest_empty_state_shares": {"O": 0.4, "Si": 0.0, "Hf": 0.6, "C": 0.0, "Y": 0.0}, "threshold_shift_V": 0.514, "largest_force_left_eV_per_angstrom": 0.109, "dopants": {"C": {"effective_coordination_number": 2.67, "oxygen_bond_angstrom": 1.25, "share_of_its_oxygens_on_Si": 0.0, "share_of_its_oxygens_on_Hf": 0.55}, "Y": {"effective_coordination_number": 5.29, "oxygen_bond_angstrom": 2.25, "share_of_its_oxygens_on_Si": 0.32, "share_of_its_oxygens_on_Hf": 0.58}}, "Si_O_Si_bridges": 45, "oxygens_on_one_Si": 6, "O_O_bonds": 0}, "structure_from_the_learned_potentials": {"cell_angstrom": [10.5, 10.5, 30.0], "elements": "O Si O O O O Si O O O Si O O O Si O O Si O Si O Si O O O Si O Si Si O Si Si O O O O Si O O O O O Si O O O O O Si Si Si Si O O O O O O O O Si O O Si Si Si O O Si O Si O O Hf O Hf Hf Hf Hf O Hf O Hf Hf O O Hf O Hf O Hf O Hf O O Hf O O O Hf O Hf O O O O O O O O O O Hf O O O O O O O O O O O Hf Hf Hf O Hf O O Hf O O O O Hf O Hf O Hf O O O C O O C O O C O O Y O Y O O Y O Y O O C O O", "tags": "0101000010011010010001010111010000100011110111101101010110111110100100111122112212211212121122221111122122211221212221111222122111121211122221211111111111111111111111", "positions_angstrom": [[2.121, 7.28, 5.313], [6.688, 8.539, 9.962], [10.264, 1.556, 8.048], [2.437, 3.553, 15.342], [2.691, 8.242, 7.802], [8.355, 8.876, 6.867], [4.831, 10.38, 6.196], [0.05, 10.174, 6.087], [6.707, 0.506, 12.999], [6.27, 8.581, 8.435], [0.687, 0.964, 6.824], [2.296, 9.277, 11.36], [1.58, 2.585, 9.896], [10.127, 7.461, 5.684], [1.59, 7.836, 11.37], [0.096, 8.623, 8.1], [5.405, 4.219, 6.463], [5.431, 5.919, 10.262], [1.073, 3.748, 7.653], [0.381, 2.865, 8.807], [3.674, 9.359, 5.618], [9.218, 2.844, 11.263], [3.021, 3.514, 5.79], [8.217, 7.982, 10.16], [0.8, 4.905, 5.329], [3.838, 4.221, 15.037], [6.723, 5.357, 13.591], [5.487, 10.199, 13.694], [0.868, 6.426, 5.896], [6.073, 4.419, 18.994], [1.425, 3.586, 6.077], [3.498, 0.993, 8.419], [4.831, 1.484, 5.722], [4.603, 10.494, 7.789], [6.64, 10.024, 10.588], [6.742, 6.724, 6.706], [9.913, 8.779, 6.637], [4.023, 2.496, 8.021], [3.56, 0.607, 9.993], [2.191, 4.052, 12.074], [8.564, 9.445, 12.257], [8.52, 3.986, 12.134], [6.857, 8.356, 6.949], [4.126, 5.404, 11.05], [2.276, 6.756, 12.346], [9.643, 3.382, 9.754], [6.746, 5.228, 10.874], [1.055, 6.288, 7.515], [3.101, 5.361, 12.29], [7.597, 5.301, 12.267], [1.317, 7.613, 8.405], [8.966, 8.008, 11.619], [0.813, 2.128, 5.674], [0.053, 8.045, 11.704], [2.126, 0.716, 7.567], [4.303, 10.246, 12.594], [2.412, 1.396, 12.134], [6.137, 9.443, 5.953], [8.345, 1.477, 11.165], [1.6, 7.176, 9.899], [3.178, 0.122, 11.501], [0.083, 2.478, 12.048], [3.831, 5.294, 13.75], [5.452, 5.758, 7.076], [7.616, 0.159, 11.734], [3.242, 7.932, 6.285], [4.287, 6.706, 6.469], [5.589, 7.518, 10.595], [4.372, 2.923, 6.478], [5.309, 5.519, 8.683], [1.596, 2.65, 11.541], [8.508, 6.658, 12.352], [0.788, 5.464, 17.36], [7.993, 0.643, 18.973], [2.528, 3.377, 22.666], [4.279, 4.791, 23.152], [6.142, 8.627, 20.525], [9.456, 8.586, 20.602], [4.278, 10.038, 23.165], [6.033, 5.903, 22.872], [5.918, 3.267, 20.587], [9.527, 3.373, 22.67], [0.778, 4.788, 23.152], [2.591, 3.15, 20.513], [2.325, 1.824, 18.749], [2.528, 0.651, 22.869], [0.756, 0.65, 19.415], [4.277, 8.664, 24.637], [9.52, 3.287, 20.49], [7.774, 3.415, 24.625], [1.028, 5.75, 19.222], [5.811, 7.024, 19.444], [9.529, 2.122, 24.254], [2.528, 8.625, 22.682], [4.275, 3.419, 24.623], [0.779, 10.036, 23.165], [9.476, 4.882, 19.268], [7.617, 2.123, 20.28], [9.591, 9.884, 19.025], [4.074, 0.6, 18.826], [2.544, 4.336, 18.894], [7.78, 4.789, 23.155], [0.778, 6.223, 24.683], [7.701, 4.533, 21.055], [4.279, 0.98, 24.682], [6.026, 3.378, 22.668], [6.026, 8.626, 22.682], [0.113, 10.012, 14.866], [7.789, 9.898, 20.978], [0.779, 0.978, 24.684], [0.781, 3.417, 24.623], [7.932, 7.311, 20.691], [2.529, 7.37, 24.261], [4.234, 4.432, 21.054], [7.784, 6.222, 24.686], [9.528, 0.646, 22.874], [6.03, 0.651, 22.872], [9.728, 1.973, 18.858], [0.726, 9.831, 21.079], [0.511, 7.413, 20.291], [2.355, 9.847, 19.125], [9.53, 5.901, 22.868], [9.527, 8.622, 22.681], [4.278, 6.224, 24.681], [7.594, 5.781, 19.34], [7.777, 10.036, 23.167], [6.029, 2.126, 24.253], [2.529, 8.069, 16.799], [2.387, 8.491, 20.55], [0.798, 2.033, 20.853], [8.542, 7.377, 18.101], [2.529, 2.127, 24.251], [6.093, 10.001, 18.978], [2.527, 5.903, 22.867], [4.266, 9.417, 20.925], [4.373, 1.887, 20.422], [6.185, 2.219, 16.004], [7.779, 0.977, 24.687], [9.53, 7.369, 24.261], [0.779, 8.664, 24.637], [6.03, 7.372, 24.263], [7.768, 3.429, 16.726], [7.774, 8.663, 24.639], [7.52, 0.677, 17.08], [0.461, 0.047, 15.816], [4.415, 5.206, 16.213], [7.656, 7.887, 16.078], [7.822, 7.108, 17.083], [5.707, 8.7, 14.298], [8.0, 2.29, 14.874], [3.643, 8.503, 16.946], [5.415, 0.525, 15.106], [3.964, 9.785, 17.104], [1.17, 3.444, 16.968], [2.84, 6.888, 19.517], [4.344, 5.741, 18.357], [0.871, 4.524, 20.966], [9.826, 3.09, 15.878], [5.795, 6.558, 14.988], [7.132, 6.019, 17.12], [6.178, 9.56, 16.556], [5.048, 1.793, 17.63], [5.022, 3.175, 14.776], [8.577, 2.954, 15.809], [0.813, 0.607, 16.784], [4.757, 7.74, 16.953]]}, "structure_after_r2SCAN": {"cell_angstrom": [10.5, 10.5, 30.0], "elements": "O Si O O O O Si O O O Si O O O Si O O Si O Si O Si O O O Si O Si Si O Si Si O O O O Si O O O O O Si O O O O O Si Si Si Si O O O O O O O O Si O O Si Si Si O O Si O Si O O Hf O Hf Hf Hf Hf O Hf O Hf Hf O O Hf O Hf O Hf O Hf O O Hf O O O Hf O Hf O O O O O O O O O O Hf O O O O O O O O O O O Hf Hf Hf O Hf O O Hf O O O O Hf O Hf O Hf O O O C O O C O O C O O Y O Y O O Y O Y O O C O O", "tags": "0101000010011010010001010111010000100011110111101101010110111110100100111122112212211212121122221111122122211221212221111222122111121211122221211111111111111111111111", "positions_angstrom": [[2.121, 7.28, 5.313], [6.655, 8.562, 9.962], [10.264, 1.556, 8.048], [1.946, 3.887, 15.26], [2.691, 8.242, 7.802], [8.355, 8.876, 6.867], [4.831, 10.38, 6.196], [0.05, 10.174, 6.087], [6.554, 0.295, 13.002], [6.27, 8.581, 8.435], [0.687, 0.964, 6.824], [1.884, 9.478, 11.379], [1.563, 2.632, 9.91], [10.127, 7.461, 5.684], [1.436, 7.928, 11.384], [0.096, 8.623, 8.1], [5.405, 4.219, 6.463], [5.367, 5.95, 10.257], [1.073, 3.748, 7.653], [0.381, 2.865, 8.807], [3.674, 9.359, 5.618], [9.161, 2.931, 11.277], [3.021, 3.514, 5.79], [8.162, 7.969, 10.188], [0.8, 4.905, 5.329], [3.443, 4.288, 14.95], [6.623, 5.215, 13.684], [5.245, 10.073, 13.593], [0.868, 6.426, 5.896], [5.234, 4.453, 18.938], [1.425, 3.586, 6.077], [3.498, 0.993, 8.419], [4.831, 1.484, 5.722], [4.603, 10.494, 7.789], [6.645, 10.068, 10.54], [6.742, 6.724, 6.706], [9.913, 8.779, 6.637], [4.023, 2.496, 8.021], [3.451, 0.581, 9.973], [2.034, 4.211, 12.037], [8.634, 9.572, 12.172], [8.585, 4.182, 12.109], [6.857, 8.356, 6.949], [4.018, 5.477, 10.999], [2.284, 6.95, 12.336], [9.615, 3.372, 9.745], [6.617, 5.227, 10.963], [1.055, 6.288, 7.515], [2.989, 5.498, 12.23], [7.48, 5.346, 12.342], [1.317, 7.613, 8.405], [8.841, 8.039, 11.674], [0.813, 2.128, 5.674], [-0.095, 7.789, 11.777], [2.126, 0.716, 7.567], [4.126, 10.107, 12.441], [2.424, 1.538, 12.136], [6.137, 9.443, 5.953], [8.171, 1.631, 11.308], [1.561, 7.261, 9.923], [2.985, 0.174, 11.466], [0.026, 2.502, 12.04], [3.68, 5.399, 13.714], [5.452, 5.758, 7.076], [7.544, 0.206, 11.746], [3.242, 7.932, 6.285], [4.287, 6.706, 6.469], [5.541, 7.548, 10.588], [4.372, 2.923, 6.478], [5.309, 5.519, 8.683], [1.536, 2.75, 11.545], [8.144, 6.844, 12.503], [-0.034, 5.49, 17.285], [7.135, 0.616, 18.977], [1.662, 3.307, 22.591], [3.412, 4.722, 23.077], [5.265, 8.623, 20.445], [8.596, 8.506, 20.49], [3.412, 9.969, 23.09], [5.166, 5.834, 22.797], [5.05, 3.258, 20.504], [8.661, 3.304, 22.595], [-0.088, 4.719, 23.077], [1.746, 3.14, 20.405], [1.433, 1.856, 18.528], [1.662, 0.582, 22.794], [-0.093, 0.618, 19.296], [3.411, 8.595, 24.562], [8.682, 3.248, 20.417], [6.908, 3.346, 24.55], [0.21, 5.745, 19.146], [5.023, 7.071, 19.264], [8.663, 2.053, 24.179], [1.661, 8.556, 22.607], [3.408, 3.35, 24.548], [-0.087, 9.967, 23.09], [8.646, 4.855, 19.242], [6.725, 2.1, 20.252], [8.737, 9.866, 18.972], [3.207, 0.688, 18.554], [1.755, 4.357, 18.79], [6.914, 4.719, 23.08], [-0.089, 6.154, 24.608], [6.843, 4.489, 20.996], [3.412, 0.91, 24.607], [5.159, 3.309, 22.593], [5.159, 8.557, 22.607], [-0.88, 9.459, 15.105], [6.926, 9.856, 20.881], [-0.088, 0.909, 24.609], [-0.085, 3.348, 24.548], [7.026, 7.273, 20.741], [1.662, 7.3, 24.186], [3.367, 4.399, 20.994], [6.917, 6.153, 24.611], [8.662, 0.576, 22.799], [5.164, 0.582, 22.797], [8.824, 1.927, 18.854], [-0.139, 9.792, 20.981], [-0.315, 7.366, 20.272], [1.572, 9.879, 19.064], [8.663, 5.832, 22.793], [8.66, 8.553, 22.606], [3.412, 6.155, 24.606], [6.776, 5.77, 19.364], [6.91, 9.967, 23.092], [5.162, 2.057, 24.178], [1.667, 8.14, 16.593], [1.544, 8.493, 20.465], [-0.004, 1.996, 20.737], [7.927, 7.389, 18.327], [1.663, 2.058, 24.176], [5.172, 10.025, 18.908], [1.661, 5.834, 22.792], [3.411, 9.316, 20.933], [3.512, 1.896, 20.212], [5.579, 2.188, 15.883], [6.912, 0.908, 24.612], [8.664, 7.3, 24.186], [-0.088, 8.595, 24.562], [5.164, 7.302, 24.188], [7.157, 3.439, 16.513], [6.907, 8.594, 24.564], [6.704, 0.684, 17.079], [-0.497, -0.392, 15.97], [4.152, 5.124, 16.165], [7.124, 8.039, 16.309], [7.283, 7.186, 17.235], [5.379, 8.598, 14.274], [7.471, 2.11, 14.804], [2.795, 8.539, 16.746], [4.962, 0.461, 14.937], [3.138, 9.831, 16.883], [0.589, 3.544, 16.794], [1.999, 6.925, 19.374], [3.552, 5.802, 18.207], [0.049, 4.483, 20.877], [9.254, 2.97, 15.83], [5.558, 6.46, 14.946], [6.659, 6.06, 17.136], [5.401, 9.523, 16.517], [4.24, 1.832, 17.384], [4.417, 3.07, 14.589], [8.004, 2.853, 15.698], [-0.112, 0.299, 16.837], [3.882, 7.753, 16.796]]}, "run_times": ["melt and quench of 2 cells with the learned potential PET-MAD, 64 runs (166 atoms): 2,106 to 6,745 s each on 4 vCPUs (AMD EPYC, Intel Xeon).", "r²SCAN relaxation, 125 runs (166 atoms): 161 to 999 s each on 16 vCPUs (AMD EPYC, Intel Xeon).", "HSE06 single point, 4 runs (166 atoms): 435 to 1,223 s each on 16 vCPUs (AMD EPYC, Intel Xeon)."]}